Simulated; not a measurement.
{"formula": "ScNi2Si2", "space_group": "I4/mmm", "property": "orbital make-up of the electronic states", "method": {"name": "r²SCAN, with Löwdin's projections of the states", "program": "our DFT code", "known_error": "In our tests on 61 crystals, our DFT code and VASP agreed within 0.05 eV on a centre and 1 point on a share nine times in ten, but another choice of orbitals often changes a share by 10 to 60% of itself, and typically moves a centre by 0.1 eV, or by 0.3 for an early metal's d and 0.7 for a metal's p."}, "notes": ["Our DFT code projects the states on free atoms' orbitals, made orthogonal by Löwdin's method, and our own script averages over energy, so counts and shares are approximate.", "A shell's centre is the mean energy of the middle 80% of its filled states, over all its element's atoms, and its marks are the means around their 10% and 90% points. Its count includes its share of the bonds, so a formally empty shell has one too.", "Energies are from the Fermi level, and states are counted down to −12 eV, or −17 for Sc 3d and Si 3p. A shell may have gaps between its marks, so its centre is a mean and needn't be a level. Weight in a distant band can pull a mark far out, and the centre too.", "Densities of states are of both spins, and are converged to about 5%, except beside narrow peaks and in dips. Those at the Fermi level are averaged over about 0.1 eV, so beside a steep edge they take in its tail.", "The rest of the states lies in shells that aren't named, such as most elements' outer s, or in no orbital, as between the atoms. Most metals' empty p shells aren't projected on, so their neighbours' counts and shares take in part of that weight.", "The d shell of Sc is wide enough to take in part of the neighbours' states, so its weight in the filled states and at the Fermi level can be too high."], "structure": {"cell": {"a": 3.794, "c": 9.527}, "sites": [["Sc", "2a", 0, 0, 0], ["Ni", "4d", 0, 0.5, 0.25], ["Si", "4e", 0, 0, 0.3782]], "relaxed_in": "r²SCAN", "starting_structure": "a calculated one from the Materials Project"}, "values": {"filled_shells": {"Sc 3d": {"electrons_per_atom": 1.9, "centre_eV": -2.24, "lower_mark_eV": -6.9, "upper_mark_eV": -0.2}, "Ni 3d": {"electrons_per_atom": 8.9, "centre_eV": -2.5, "lower_mark_eV": -4.1, "upper_mark_eV": -1.0}, "Si 3p": {"electrons_per_atom": 3.2, "centre_eV": -3.94, "lower_mark_eV": -7.0, "upper_mark_eV": -1.1}}, "states_at_the_fermi_level_per_eV_per_atom": 0.68, "mean_states_per_eV_per_atom_in_ranges_from_the_fermi_level": {"−1.5 to 0 eV": 0.64, "−0.3 to 0 eV": 0.84, "0 to 0.3 eV": 0.5, "0 to 1.5 eV": 0.36}, "shares_at_the_fermi_level_percent": {"Ni 3d": 46, "Sc 3d": 26, "Si 3p": 20, "the rest": 8}, "states_at_the_fermi_level_per_eV_per_atom_of_its_element": {"Sc 3d": 0.87, "Ni 3d": 0.78, "Si 3p": 0.34}}, "ground_state": {"method": "r²SCAN", "program": "our DFT code", "energy_above_hull_meV_per_atom": 0, "magnetic_order": "none"}, "notes_on_the_results": {"notes": ["Within 1.5 eV of the Fermi level the density of states, per eV and atom and averaged over about 0.1 eV, is highest (1.02) at the lower end of that range. Within 1.5 eV of the Fermi level it is lowest (0.22) at the upper end of that range."]}, "run_times": {"this_property": ["Our DFT code, r²SCAN single point with density of states (5 atoms, 10×10×10 k-mesh, 19×19×19 k-mesh for the density of states): 19 s on 4 vCPUs (AMD EPYC)."]}}